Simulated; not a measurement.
{"formula": "K2NaCaI5", "space_group": "Cmc2_1", "property": "electric field gradients and quadrupole couplings", "method": {"name": "r²SCAN+rVV10", "program": "dft", "known_error": "In our tests on 74 crystals, 83 quadrupole couplings of various elements lay typically 10% from the measured ones, and within 25% four times in five, though small ones can be far off."}, "notes": ["The gradients are for atoms at rest. Vzz is the tensor's principal value of largest size. A coupling is the size of eQVzz/h, for the isotope's tabulated quadrupole moment Q (Stone, IAEA, INDC(NDS)-0833, 2021). A site's number counts its element's sites in the structure's order.", "Spin–orbit coupling is left out, which can move the gradients at and beside I. In our tests it moved some heavy elements' by next to nothing, and Bi's in Bi₂Se₃ by over half.", "The remaining notes are on the crystal's structure and ground state.", "The gap of a halide in r²SCAN+rVV10 is typically 25 to 35% too narrow, by our tests.", "With spin–orbit coupling a gap in r²SCAN+rVV10 is usually too narrow, so it needn't be nearer the real one than the gap without."], "caution": "Some of these results are doubtful; see the notes after them.", "values": {"sites": {"K1": {"Vzz_1e21_V_per_m2": -1.1, "asymmetry": 0.66, "isotope": "39K", "quadrupole_coupling_size_MHz": 1.61, "highest_NQR_line_MHz": 0.862}, "K2": {"Vzz_1e21_V_per_m2": -0.81, "asymmetry": 0.68, "isotope": "39K", "quadrupole_coupling_size_MHz": 1.18, "highest_NQR_line_MHz": 0.635}, "Na": {"Vzz_1e21_V_per_m2": -0.9, "asymmetry": 0.77, "isotope": "23Na", "quadrupole_coupling_size_MHz": 2.27, "highest_NQR_line_MHz": 1.24}, "Ca": {"Vzz_1e21_V_per_m2": -0.89, "asymmetry": 0.79, "isotope": "43Ca", "quadrupole_coupling_size_MHz": 0.878, "highest_NQR_line_MHz": 0.175}, "I1": {"Vzz_1e21_V_per_m2": 7.49, "asymmetry": 0.62, "Vzz_axis": "at 76° to its shortest bond (to Na)", "isotope": "127I", "quadrupole_coupling_size_MHz": 125, "highest_NQR_line_MHz": 35.1}, "I2": {"Vzz_1e21_V_per_m2": -10.3, "asymmetry": 0.54, "Vzz_axis": "at 75° to its shortest bond (to Ca)", "isotope": "127I", "quadrupole_coupling_size_MHz": 172, "highest_NQR_line_MHz": 48.9}, "I3": {"Vzz_1e21_V_per_m2": 5.26, "asymmetry": 0.89, "Vzz_axis": "along a", "isotope": "127I", "quadrupole_coupling_size_MHz": 87.5, "highest_NQR_line_MHz": 23.6}, "I4": {"Vzz_1e21_V_per_m2": 7.79, "asymmetry": 0.83, "Vzz_axis": "along its bonds to Ca and Na", "isotope": "127I", "quadrupole_coupling_size_MHz": 130, "highest_NQR_line_MHz": 35.3}, "I5": {"Vzz_1e21_V_per_m2": 2.83, "asymmetry": 0.26, "Vzz_axis": "at 76° to its shortest bond (to Na)", "isotope": "127I", "quadrupole_coupling_size_MHz": 47.1, "highest_NQR_line_MHz": 13.9}}}, "structure": {"cell": {"a": 4.652, "b": 19.924, "c": 15.623}, "sites": [["K", "4a", 0, 0.0906, 0], ["K", "4a", 0, 0.1319, 0.3603], ["Na", "4a", 0, 0.4576, 0.2114], ["Ca", "4a", 0, 0.2225, 0.635], ["I", "4a", 0, 0.0708, 0.5958], ["I", "4a", 0, 0.2656, 0.9949], ["I", "4a", 0, 0.2984, 0.269], ["I", "4a", 0, 0.3761, 0.668], ["I", "4a", 0, 0.4976, 0.8911]], "relaxed_in": "r²SCAN+rVV10", "starting_structure": "a calculated one from the Alexandria database"}, "ground_state": {"method": "r²SCAN+rVV10", "program": "dft", "energy_above_hull_meV_per_atom": 31, "magnetic_order": "none"}, "notes_on_the_results": {"notes": ["By Löwdin's projections, I1's p orbital along the axis of Vzz holds 1.84 electrons, and the two across it 1.89 each on average; I2's p orbital along the axis of Vzz holds 1.89 electrons, and the two across it 1.84 each on average; I4's p orbital along the axis of Vzz holds 1.83 electrons, and the two across it 1.90 each on average. These counts move charge from anions to cations, so they compare only between sites with like neighbours, and to about 0.03 electron. In our tests an imbalance of under 0.2 electron followed the gradient poorly.", "Where the asymmetry is near 1, Vzz's sign and axis say little."]}, "run_times": {"this_property": ["r²SCAN+rVV10 single point with electric field gradients (18 atoms, 81 k-points): 24 s on 16 vCPUs (Intel Xeon).", "r²SCAN+rVV10 single point (18 atoms, 81 k-points): 41 s on 16 vCPUs (Intel Xeon).", "Together these used 17 vCPU-minutes."]}}